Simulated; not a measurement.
{"formula": "Ga2SbAs", "space_group": "I-42d", "property": "point defect", "of": {"defect": "Sb vacancy"}, "method": {"name": "r²SCAN+rVV10 supercell at one k-point, searched from several starting structures in PBEsol, corrected for its size, and set against HSE06's band edges", "program": "VASP 6.6.1, with our DFT code for the band edges and the permittivity, and pydefect 0.10.1 for the correction", "known_error": "Seven anion vacancies' levels were 0.6 eV from measured ones on average; formation energies were 0.5 eV off for Schottky and Frenkel pairs, nearly all in halides, and a like calculation of neutral oxygen vacancies was 0.8 eV off."}, "notes": ["Charges from +3 to −3 were calculated, in a supercell of 48 atoms whose images lie 11.0 Å apart. There, at one mean-value k-point, away from Γ, VASP relaxed 21 defect structures with PBEsol, and then, with r²SCAN+rVV10, the best at each charge that the defect held. A relaxation stops, often at its first step in the second functional, once it is predicted to gain under 4 meV more in the first or 8 meV in the second, and that gain is counted. One that runs out of steps may have up to 50 meV left. The size correction (after Kumagai and Oba) uses a static permittivity of 15.0 to 15.2 by axis.", "The remaining notes are on the crystal's structure and ground state.", "Without spin–orbit coupling, a narrow gap in r²SCAN+rVV10 of a compound of Sb, Te, Hg or Tl can be too wide as well as too narrow.", "With spin–orbit coupling a gap in r²SCAN+rVV10 is usually too narrow, so it needn't be nearer the real one than the gap without."], "caution": "Some of these results are doubtful; see the notes after them.", "structure": {"cell": {"a": 5.88, "c": 11.717}, "sites": [["Ga", "8d", 0.2749, 0.25, 0.125], ["Sb", "4a", 0, 0, 0], ["As", "4b", 0, 0, 0.5]], "relaxed_in": "r²SCAN+rVV10", "starting_structure": "a calculated one from the Alexandria database"}, "values": {"host_band_gap_eV": 1.07, "stable_charges": [1, -1, -2, -3], "transition_levels": [{"charges": "+1/-1", "above_valence_band_eV": 0.42, "below_conduction_band_eV": 0.65}, {"charges": "-1/-2", "above_valence_band_eV": 0.46, "below_conduction_band_eV": 0.61}, {"charges": "-2/-3", "above_valence_band_eV": 0.48, "below_conduction_band_eV": 0.59}], "formation_energy_with_fermi_level_at_valence_band_top_eV": {"+3": 2.88, "+2": 2.92, "+1": 2.38, "0": 3.01, "-1": 3.22, "-2": 3.68, "-3": 4.16}, "formation_energy_with_fermi_level_in_mid_gap_eV": 2.56, "growth_for_these_energies": {"favours_the_defect": "most", "chemical_potentials_from_elements_at_0_K_eV": {"Sb": -0.41}, "in_equilibrium_with": ["the phases into which the crystal would decompose, in its place", "elemental Ga", "solid GaAs from the Materials Project"]}, "opposite_growth": {"chemical_potentials_from_elements_at_0_K_eV": {"Sb": 0.0}, "in_equilibrium_with": ["the phases into which the crystal would decompose, in its place", "elemental Sb"], "adds_to_formation_energy_eV": 0.41}, "unpaired_electrons": {"+1": 0, "-1": 0, "-2": 1, "-3": 0}}, "ground_state": {"method": "r²SCAN+rVV10", "program": "our DFT code", "energy_above_hull_meV_per_atom": 17, "magnetic_order": "none"}, "notes_on_the_results": {"notes": ["Aligned by the mean electrostatic potential, HSE06's valence-band top lies 0.14 eV below r²SCAN+rVV10's, and its conduction-band bottom 0.25 eV above r²SCAN+rVV10's, whose gap is 0.68 eV with the supercell's settings. These values leave out spin–orbit coupling, which narrows the ground state's gap by 0.15 eV. Unless it is said below, a deep level stays put while those edges move, so its depth changes by that edge's shift.", "The level (+1/−1) takes more than one electron at once (negative U), and there the charge 0 lies 0.21 eV higher. At a charge of −2 the hole has a wide orbital made of the band's own states, so that hole's energy is counted from the valence-band top, and moves with it from r²SCAN to HSE06.", "At a charge of +1, its 4 nearest Ga (at first 2.63 Å away) move by up to 0.4 Å outwards and 0.7 Å inwards. At a charge of −1, its 4 nearest Ga (at first 2.63 Å away) move about 0.55 Å inwards. At a charge of −2, with one unpaired electron and 38% of the atoms' spin on two As, one Sb and one Ga, one Ga atom nearby moves 2.9 Å, into the empty site, and then has 3 Ga at 2.42 to 2.48 Å. At a charge of −3, one Ga atom nearby moves 2.9 Å, into the empty site, and then has 3 Ga at 2.41 to 2.44 Å.", "At a charge of +3 it or the atoms near it can rearrange, but the best such structure that was found misses being stable by 0.49 eV where it comes nearest: its 4 nearest Ga (at first 2.63 Å away) move about 0.45 Å outwards.", "These energies put the crystal 17 meV per atom above its competing phases of other formulas, which is within the functional's error, so it is taken as level with them, which narrows the chemical potentials' range or fixes them.", "The following capture's numbers are only for information, and aren't settled, since a carrier has a wide orbital, which so small a cell confines. At a charge of −2 the defect can capture an electron from the conduction-band bottom, which frees 0.59 eV. The atoms then move, by 1.7 amu^½ Å in mass-weighted distance, and give 0.12 eV to phonons, so the emission peaks at 0.47 eV. Of that relaxation, 0.03 eV is the correction for the cell's size, mostly for the ions' polarisation beyond it. The motion and its forces are only those within the cell. By the forces that set off that motion, the phonons' mean energy is 21 meV, and so the Huang–Rhys factor is 5.6. That makes the band 0.12 eV wide at half its height in the cold, and 0.19 eV at 300 K. The two states' parabolas cross 0.45 eV up, which is the classical barrier to capture without light. Any error in HSE06's gap passes into these energies.", "At a charge of +2, where it isn't stable, the last carriers may be the band's own, which only so small a cell holds near the defect. The size correction reaches 1.8 eV, so the energy at a charge of −3 is less sure. The charge −2 is stable by only 0.01 eV, which is within this method's error, so it may not be stable at all. At a charge of −2 and −3 it has in effect become Ga on Sb's site beside a vacancy of Ga. No barrier to that change was calculated, so a plain vacancy may persist, with other levels. Only the nearest neighbours are listed, so longer bonds may be left out."]}, "run_times": {"this_property": ["Our DFT code, r²SCAN single point, 2 runs (8 atoms): 12 s (200 k-points) and 13 s (75 k-points) on 4 vCPUs.", "Our DFT code, r²SCAN single point with band energies, 3 runs (8 atoms): from 8 s (5×5×5 k-mesh, bands at 4 k-points) to 15 s (147 k-points, bands at 3 k-points) on 4 vCPUs (Intel Xeon), summing to 37 s.", "Our DFT code, HSE06 single point with band energies (8 atoms, 75 k-points, bands at 2 k-points): 61 s on 16 vCPUs (AMD EPYC).", "Our DFT code, r²SCAN DFPT Γ-point phonons, permittivity and Born charges with their ground state (8 atoms, 200 k-points, further k-points of its own for the field's response): 78 s on 16 vCPUs (AMD EPYC).", "pydefect, finite-size charge corrections, 26 runs: 1 to 4 s each on 4 vCPUs (AMD EPYC), summing to 68 s.", "Its runs, timed or not, include those on the perfect crystal, and any on an element, but not those behind its hull of competing phases."]}}